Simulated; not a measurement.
{"formula": "RbNaHgI4", "space_group": "P2_1/m", "property": "Bader charges", "method": {"name": "r²SCAN+rVV10, with Bader's analysis of the density", "program": "our DFT code", "known_error": "In our tests on over 100 crystals, our DFT code's and VASP's mean charges of an element differed by 0.01 e in the median, and by about 0.3 e at most, in perchlorates, where our DFT code's match a calculation with all the electrons."}, "notes": ["A Bader charge is not an oxidation state: in a salt it's usually smaller, and in an alloy it also counts how the atoms share the space.", "Our own script averages the atoms' charges, and gives any maximum of the density on a bond between two like atoms of a non-metal or metalloid to those atoms.", "The values leave out spin–orbit coupling.", "The remaining notes are on the crystal's structure and ground state.", "The gap of a halide in r²SCAN+rVV10 is typically 25 to 35% too narrow, by our tests.", "With spin–orbit coupling a gap in r²SCAN+rVV10 is usually too narrow, so it needn't be nearer the real one than the gap without."], "structure": {"cell": {"a": 7.526, "b": 8.167, "c": 9.65, "beta": 106.64}, "sites": [["Rb", "2e", 0.2003, 0.25, 0.0448], ["Na", "2e", 0.2253, 0.25, 0.5618], ["Hg", "2e", 0.7727, 0.25, 0.6696], ["I", "2e", 0.5242, 0.25, 0.396], ["I", "2e", 0.5942, 0.25, 0.888], ["I", "4f", 0.0309, 0.512, 0.7225]], "relaxed_in": "r²SCAN+rVV10", "starting_structure": "a calculated one from the Alexandria database"}, "values": {"mean_charges_e": {"Rb": 0.84, "Na": 0.88, "Hg": 0.41, "I": -0.53}, "mean_basin_volumes_Å3": {"Rb": 30.6, "Na": 11.3, "Hg": 26.6, "I": 53.8}}, "ground_state": {"method": "r²SCAN+rVV10", "program": "our DFT code", "energy_above_hull_meV_per_atom": 34, "magnetic_order": "none"}, "run_times": {"this_property": ["Our DFT code, r²SCAN+rVV10 single point with Bader charges (14 atoms, 72 k-points): 17 s on 16 vCPUs (Intel Xeon)."]}}